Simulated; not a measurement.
{"formula": "SrPt2SnSb", "space_group": "P2_1/m", "property": "optical response and colour of a metal", "method": {"name": "r²SCAN", "program": "dft", "known_error": "In our tests on 21 metals, its reflectance near 633 nm missed the measured one by 4 percentage points in the median, but by 19 to 28 in copper, TiN and AuAl₂, and in an earlier test by 38 in VN."}, "notes": ["The spectrum is that of independent particles, without local fields or spin–orbit coupling. The free electrons' damping isn't calculated, but taken as 0.1 eV. The transitions between bands are smeared by 0.1 eV, and their lifetimes, which would smooth peaks and dips, are left out.", "A reflectance is a flat surface's at normal incidence, and the colour is that of its mirror reflection in daylight. They and ε are means over polarisations. The film is free-standing and has that mean ε, and the sunlight is AM1.5G. The sphere is far smaller than the wavelength, and a value for a range is a mean over photon energy.", "The lowest plasmon is taken as the first energy at which ε₁ rises through zero with an ε₂ under 2, or under 5 if that zero is sharp. The strongest peak of energy loss can lie far higher. Over 8 eV ε₁ often grazes zero, so the plasmon can be many eV wide, and another zero could have counted. Its energy hasn't been tested against measurement."], "structure": {"cell": {"a": 4.896, "b": 4.732, "c": 10.126, "beta": 93.18}, "sites": [["Sr", "2e", 0.2406, 0.25, 0.2482], ["Pt", "2e", 0.2677, 0.25, 0.6219], ["Pt", "2e", 0.819, 0.25, 0.0024], ["Sn", "2e", 0.3043, 0.25, 0.888], ["Sb", "2e", 0.7542, 0.25, 0.5035]], "relaxed_in": "r²SCAN", "starting_structure": "a calculated one from the Open Quantum Materials Database"}, "values": {"unscreened_plasma_energy_of_free_electrons_eV": 4.09, "least_unscreened_plasma_energy_over_polarisations_eV": 2.39, "polarisation_of_plasmon_and_onset": "in the direction in which the crystal conducts best", "lowest_plasmon_eV": 12.12, "interband_onset_eV": null, "reflectance_percent": {"450 nm": 45, "550 nm": 54, "633 nm": 62, "650 nm": 63}, "permittivity_at_633_nm": {"ε1": -8.0, "ε2": 15}, "interband_ε2": {"0.5 eV": 38, "0.75 eV": 44, "1 eV": 42, "1.25 eV": 27, "1.5 eV": 23, "2 eV": 14, "3 eV": 7.8, "5 eV": 7.2}, "plasmonic_quality_−ε1/ε2_at_633_nm": 0.53, "colour_CIELAB": {"L*": 79, "a*": 3, "b*": 10, "C*": 10}, "sunlight_absorbed_by_an_opaque_piece_percent": 40, "daylight_through_a_10_nm_film_percent": 35, "width_of_hyperbolic_range_eV": 0.0, "absorption_of_a_small_sphere_in_water_um2_per_um3": {"400 to 700 nm": 24, "700 to 1350 nm": 5.0}, "mean_interband_ε2_from_800_to_2500_nm": 35}, "ground_state": {"method": "r²SCAN", "program": "dft", "energy_above_hull_meV_per_atom": 46, "magnetic_order": "none"}, "notes_on_the_results": {"notes": ["The free electrons' plasma energy is 4.09 eV (4.9 along b, 4.5 along a and 2.4 perpendicular to the ab plane). The plasmon is given for light polarised in the direction in which the crystal conducts best. That polarisation's ε₁ first rises through zero at 3.73 eV, but with an ε₂ of 6.6 that is too damped to count as a plasmon. The lowest zero that is sharp, or has little loss, is the plasmon at 12.12 eV.", "For light polarised in the direction in which the crystal conducts best, the ε₂ of the transitions between bands is already over 1 at 0.3 eV, the lowest energy that is looked at, so no onset is given. A clear window, in which it stays under 1 just above the plasmon, is looked for only where the plasmon lies under 5 eV.", "At 633 nm, by axis, ε is −12 + 14i at 26° from a, −9.0 + 14i along b and −3.0 + 17i at 29° from c. Depending on the polarisation, the reflectance runs from 55 to 68%, a contrast of 13 points.", "The absorption of a small sphere of it in water has no strong, clear peak between 0.5 and 5 eV, but rises to 54 μm² per μm³ by 5 eV. The sphere's plasmon needs ε₁ near −3.5 and a small ε₂.", "From 2.76 eV to 4.29 eV, ε₁ is negative for one polarisation and positive for another, and that is the widest of several such stretches. But to count as hyperbolic it has to be larger in size than ε₂ in both, and no such range is 0.05 eV wide. Within that stretch it comes nearest at 3.52 eV, where ε is −1.9 + 7.6i at 21° from a and 3.0 + 6.6i at 18° from c."]}, "run_times": {"this_property": ["r²SCAN single point with independent-particle optics (10 atoms, 288 k-points, 144-point k-mesh for the optics, 174 bands, k·p interpolation between the k-points): 71 s on 16 vCPUs (AMD EPYC)."]}}